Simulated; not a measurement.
{"formula": "BiOCl", "space_group": "P4/nmm", "property": "relaxed structure and ground state", "method": {"name": "LDA", "program": "dft", "in_general": "The crystal is relaxed with density functional theory in a plane-wave PAW code, using LDA, the local density approximation, with spin. DFT starts from a learned potential's guess (PET-MAD or PET-OMat) where that lies near the starting structure, and from the starting structure too where the guess goes far. A few collinear magnetic orders are tried wherever a moment survives, and the relaxation keeps the starting symmetry unless such an order lowers it. All this is at 0 K, for perfectly ordered crystals, without zero-point energy, spin–orbit coupling, a Hubbard U or long-range dispersion forces.", "caveats": ["Spin–orbit coupling, which is left out, may narrow this gap. In our tests on 266 insulators with bismuth, pooled over methods from PBE and r²SCAN to hybrids and G₀W₀, it took 0.45 eV off the gap in the median, and up to 1.7.", "Its PAW files were made for PBE, and in tests two programs' LDA formation energies typically differed by 0.01 eV per atom, and by 0.02 in oxides."]}, "structure": {"origin_choice": 2, "cell": {"a": 3.851, "c": 7.169}, "sites": [["Bi", "2c", 0.25, 0.25, 0.1747], ["O", "2a", 0.75, 0.25, 0], ["Cl", "2c", 0.25, 0.25, 0.6448]], "relaxed_in": "LDA", "starting_structure": "a measured one from the Crystallography Open Database", "before_relaxation": {"space_group": "P4/nmm", "origin_choice": 2, "cell": {"a": 3.886, "c": 7.349}, "sites": [["Bi", "2c", 0.25, 0.25, 0.171], ["O", "2a", 0.75, 0.25, 0], ["Cl", "2c", 0.25, 0.25, 0.6472]]}}, "values": {"volume_Å3_per_atom": 17.71, "density_g_per_cm3": 8.14, "formation_energy_eV_per_atom": -1.541, "band_gap_eV": 2.54, "least_direct_gap_eV": 2.9, "magnetic_order": "none"}, "measured": ["Measured at an unlisted temperature: a = 3.886 Å and c = 7.349 Å (Biswas et al., Crystal Growth & Design, 2013; COD 4509949). The relaxed volume is 4.2% smaller. In the measured cell, the relaxed fractional coordinates put every atom within 0.03 Å of its measured place."], "notes_on_the_results": {"notes": ["Relaxed BiOCl: space group P4/nmm, 6 atoms in the primitive cell, 17.71 Å³ per atom, 8.14 g/cm³", "Neighbours: Bi has 4 O at 2.30 Å and 5 Cl (4 at 3.01 and 1 at 3.37 Å) [1 more Cl at 3.80 Å]. O has 4 Bi at 2.30 Å. Cl has 5 Bi (4 at 3.01 and 1 at 3.37 Å). The shortest Bi–Bi distance is 3.70 Å.", "The strongest bonds, judged by their lengths, form layers, and the shortest contact between those is Bi–Cl at 3.37 Å.", "Formation energy: −1.541 eV per atom, from rhombohedral Bi (space group R-3m), O₂ molecules and Cl₂ molecules.", "Magnetism: no moments survive from a start with parallel spins.", "Band gap (LDA): 2.54 eV, indirect, from a point near k = (0.41, 0, 0.41) to Z. The least direct gap is 2.90 eV, at Z. Spin–orbit coupling, which is left out, may narrow this gap. In our tests on 266 insulators with bismuth, pooled over methods from PBE and r²SCAN to hybrids and G₀W₀, it took 0.45 eV off the gap in the median, and up to 1.7. Here k is in the reciprocal axes of the conventional cell."]}, "run_times": {"this_calculation": ["LDA single point (6 atoms, 72 k-points, spin-polarised): 3 s on 4 vCPUs (AMD EPYC).", "LDA relaxation, 2 runs (6 atoms): 11 s (384 k-points, 3 steps) and 13 s (72 k-points, 10 steps) on 4 vCPUs (Intel Xeon).", "LDA single point with band energies, 3 runs (6 atoms, 100 k-points): from 1 s (bands at 10 k-points) to 5 s (bands at 80 k-points) on 4 vCPUs, summing to 8 s.", "Together these used 2.3 vCPU-minutes."]}}